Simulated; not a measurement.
{"formula": "V2O3F3", "space_group": "P1", "property": "band gap", "method": {"name": "HSE06, without phonons or spin–orbit coupling", "program": "dft", "known_error": "In our tests on seven magnetic oxides of Ti or V, HSE06's gap was 0.9 to 2.2 eV wider than the measured one."}, "notes": ["Whether the gap is direct is judged in the zone of the magnetic cell, which is twice as large as the crystal's primitive cell and folds its bands.", "Excitations within a partly filled d shell can absorb light far below this gap.", "The remaining notes are on the crystal's structure and ground state.", "r²SCAN+U can choose the wrong magnetic order, or give one to a crystal that really has none.", "A U can give moments to a compound with one d electron that really has none, as it does the metal SrVO₃, and VO₂, whose ions really pair."], "caution": "The crystal's structure or ground state is in some doubt; see the notes after the results.", "structure": {"cell": {"a": 5.115, "b": 5.159, "c": 12.969, "alpha": 90.03, "beta": 90.36, "gamma": 119.58}, "sites": [["V", "1a", 0, 0, 0], ["V", "1a", 0.0187, 0.002, 0.4947], ["V", "1a", 0.3248, 0.6355, 0.8377], ["V", "1a", 0.3983, 0.6667, 0.3248], ["V", "1a", 0.7056, 0.3033, 0.655], ["V", "1a", 0.7373, 0.3437, 0.172], ["O", "1a", 0.0195, 0.4374, 0.2545], ["O", "1a", 0.0618, 0.5898, 0.7571], ["O", "1a", 0.1563, 0.3508, 0.9184], ["O", "1a", 0.3949, 0.1112, 0.5905], ["O", "1a", 0.5962, 0.5869, 0.246], ["O", "1a", 0.7295, 0.9159, 0.4186], ["O", "1a", 0.7409, 0.7885, 0.9186], ["O", "1a", 0.8172, 0.0989, 0.0829], ["O", "1a", 0.9518, 0.2473, 0.5897], ["F", "1a", 0.1527, 0.758, 0.4256], ["F", "1a", 0.3123, 0.9247, 0.9209], ["F", "1a", 0.311, 0.3419, 0.4198], ["F", "1a", 0.4012, 0.2574, 0.0816], ["F", "1a", 0.4422, 0.0114, 0.2521], ["F", "1a", 0.4932, 0.4619, 0.7548], ["F", "1a", 0.6331, 0.03, 0.7586], ["F", "1a", 0.8069, 0.6765, 0.5922], ["F", "1a", 0.985, 0.6836, 0.0815]], "relaxed_in": "r²SCAN+U (U = 1 eV on V)", "starting_structure": "a calculated one from the Materials Project"}, "values": {"band_gap_eV": 2.82, "gap_type": "direct", "least_direct_gap_eV": 2.82, "sizes_of_the_largest_moments_within_atomic_spheres_μB": {"V": 0.76, "O": 0.13}}, "ground_state": {"method": "r²SCAN+U", "program": "dft", "energy_above_hull_meV_per_atom": 11, "band_gap_eV": 1.41, "magnetic_order": "antiferromagnetic"}, "notes_on_the_results": {"notes": ["The remaining notes are on the crystal's structure and ground state.", "Another structure of this formula, one built by analogy in space group P-1, is large and not calculated here, and lies about 6 meV per atom below the crystal by learned potentials' estimate. The estimate rests on a structure that a learned potential relaxed, and DFT didn't."]}, "run_times": {"this_property": ["HSE06 single point with band energies (48 atoms, 16 k-points, bands at 5 k-points, spin-polarised): 2.8 min on 32 vCPUs (AMD EPYC)."]}}